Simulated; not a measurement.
{"title": "The residual resistivity of RuAl (CsCl type) with Zr on sites of Al, 6.1 for each 100 of all its sites, which is 12% of its Al sites", "composition, at.%": {"Ru": 50.0, "Al": 43.9, "Zr": 6.1}, "the perfect crystal": "RuAl (CsCl type), Pm-3m (221)", "series": ["The residual resistivity of RuAl (CsCl type) with Zr on sites of Al", "The residual resistivity of RuAl (CsCl type) with defects, about 6 for each 100 of all the crystal's sites", "The residual resistivity of aluminides with Zr on sites of Al, about 6 for each 100 of all the crystal's sites"], "method": "The Kubo–Greenwood formula, summed by our own script on the levels and velocities of plane-wave PAW DFT in VASP 6.6.1, in r²SCAN, PBEsol and LDA, all on structures that PBEsol relaxed at 400 eV on 2×2×2 k-points. Each method has one self-consistent run on each cell, on 8 other inequivalent k-points, at 400 eV, with a Gaussian smearing of 0.1 eV and the PBE PAW datasets Al, Zr_sv and Ru. The runs have no spin, and no moments were tried. A periodic cell conducts perfectly by itself, so each one's conductivity, as a mean over directions, was summed with an added scattering rate η of 0.1 to 0.5 eV (a Lorentzian's half width), and fitted to 1/(ρ + aη) + cη. The result is the cells' mean ρ, and the extrapolation is our own. The atoms are at rest, so it leaves out phonons, as well as grain boundaries, surfaces, spin–orbit coupling and localisation beyond the cell.", "structures found by": "Three supercells of different shapes each had 106 Ru and 106 Al sites. In each, 13 random Al atoms were replaced by Zr. Each cell was shaken and relaxed on the learned potential PET-MAD, and PBEsol then relaxed its atoms and its cell. The disorder is frozen in, and wasn't annealed. We didn't calculate whether the crystal would hold so much, or would hold it in this form, so a real film may instead have other defects, clusters or a second phase.", "our tests": "We compared about 680 of our results with about 3 defects for each 100 sites, in PBEsol, with the dilute limit by another method and program, which they needn't match exactly. In hosts with ample carriers, about 530 defects with no spin gave a median of 0.99 times that limit, with four fifths between 0.78 and 1.22 times, and all between 0.3 and 2.5. Another 70 weak scatterers, whose limit is under 5 µΩ·cm, gave 0.8 to 2.3 times, and 34 that were run with spin 0.2 to 1.9. In semimetals and other hosts with few carriers, 46 gave 0.1 to 3.3 times. That leaves out the cases that we call unresolved and ten whose guests lay in another place, and no larger amount was compared. The functionals share these errors, so their spread is no bound on them.", "lab check": "This method narrowly passed its lab check on crystals. r²SCAN (or PBEsol, for three with moments) was off by a factor of 1.32 on average, where our limit for passing is 1.35, against the measured residual resistivities of 21 crystals with 2 to 26% of vacancies or solutes. It gave 0.6 to 1.3 times the measured value, but 3.5 times for one nitride whose perfect crystal is unstable. It put in the right order all ten pairs that differ only in amount, and whose measured values differ by over 20%. None had interstitials or exchanged atoms, and none was of NiAl, TiN, Ru, Mo, Rh or Ir.", "results": {"r²SCAN": {"the residual resistivity, in µΩ·cm": 25.2, "the same from each cell alone, µΩ·cm": [24.7, 24.8, 26.3], "the same from η of 0.2 to 0.6 eV, µΩ·cm": 26.5, "the same for the perfect crystal, which should give zero, µΩ·cm": 0.2, "states at the Fermi level, per eV and atom": 0.78, "the perfect crystal's states there": 0.78}, "PBEsol": {"the residual resistivity, in µΩ·cm": 25.4, "the same from each cell alone, µΩ·cm": [24.0, 26.0, 26.1], "the same from η of 0.2 to 0.6 eV, µΩ·cm": 26.7, "the same for the perfect crystal, which should give zero, µΩ·cm": 0.2, "states at the Fermi level, per eV and atom": 0.82, "the perfect crystal's states there": 0.81}, "LDA": {"the residual resistivity, in µΩ·cm": 25.4, "the same from each cell alone, µΩ·cm": [24.0, 26.1, 26.2], "the same from η of 0.2 to 0.6 eV, µΩ·cm": 26.8, "the same for the perfect crystal, which should give zero, µΩ·cm": 0.2, "states at the Fermi level, per eV and atom": 0.82, "the perfect crystal's states there": 0.81}}, "the methods' range, as % of their mean": 1, "the resistivity over the number of defects for each 100 of all the sites, µΩ·cm": {"r²SCAN": 4.1, "PBEsol": 4.1, "LDA": 4.1}, "the relaxed cells, in PBEsol": {"density, g/cm³": 8.25, "the perfect crystal's density, g/cm³": 8.06, "swelling over the perfect crystal with as many sites, % by volume (unsure by 0.5 points or more)": 3.7, "the largest principal strain of any cell against the perfect crystal, at equal volumes, % (unsure by up to 2 points)": 0.2, "rms move of the atoms from their sites, Å": 0.06, "shortest and typical distance from an atom of the first element to the nearest of the second, Å": {"Zr–Zr": [3.08, 3.88], "Zr–Al": [2.93, 2.98], "Zr–Ru": [2.6, 2.63], "Al–Al": [2.91, 2.96], "Al–Ru": [2.51, 2.57], "Ru–Ru": [2.85, 2.93]}}, "the first cell": {"vectors, Å": [[-0.001, -12.059, 6.023], [3.011, -6.032, -12.053], [15.056, 3.017, 3.013]], "atoms, Å": [["Al", 4.45, -10.53, -7.51], ["Al", 4.49, -16.61, -4.49], ["Al", 4.51, -13.54, -4.5], ["Al", 4.5, -13.56, -1.53], ["Al", 4.49, -10.52, -4.5], ["Al", 4.48, -10.53, -1.55], ["Al", 4.5, -10.58, 1.47], ["Al", 4.53, -10.57, 4.54], ["Al", 4.46, -7.57, -7.5], ["Al", 4.49, -7.56, -4.52], ["Al", 4.49, -7.56, -1.53], ["Al", 4.53, -7.53, 4.54], ["Al", 4.46, -4.54, -7.51], ["Al", 4.49, -4.55, -4.52], ["Al", 4.49, -4.55, -1.53], ["Al", 7.55, -10.51, -7.51], ["Al", 4.5, -13.58, 1.5], ["Al", 4.52, -1.49, -1.48], ["Al", 4.53, -1.48, 1.52], ["Al", 7.55, -16.61, -4.47], ["Al", 7.52, -13.57, -1.52], ["Al", 7.52, -10.51, -4.49], ["Al", 7.55, -10.54, -1.54], ["Al", 7.51, -10.55, 1.46], ["Al", 7.55, -10.57, 4.54], ["Al", 7.54, -7.54, -7.52], ["Al", 7.51, -7.55, -4.55], ["Al", 7.55, -7.55, -1.53], ["Al", 7.51, -7.5, 1.49], ["Al", 10.54, -13.56, -4.49], ["Al", 7.55, -4.54, -7.52], ["Al", 7.55, -4.54, -1.52], ["Al", 7.54, -4.52, 1.51], ["Al", 10.6, -10.51, -7.52], ["Al", 7.54, -1.48, -1.51], ["Al", 7.53, -1.51, 1.54], ["Al", 10.6, -7.54, -7.53], ["Al", 10.54, -4.55, -10.49], ["Al", 10.6, -13.56, -1.52], ["Al", 10.57, -10.51, -4.52], ["Al", 10.59, -10.54, 1.48], ["Al", 10.57, -7.53, -4.54], ["Al", 10.57, -7.54, -1.48], ["Al", 10.57, -7.49, 1.49], ["Al", 10.56, -7.5, 4.52], ["Al", 13.58, -13.56, -4.53], ["Al", 10.61, -4.56, -7.54], ["Al", 10.57, -4.56, -4.53], ["Al", 10.57, -4.55, -1.48], ["Al", 10.57, -4.52, 1.49], ["Al", 10.56, -4.5, 4.51], ["Al", 10.57, -1.53, -4.53], ["Al", 10.55, -1.52, 1.52], ["Al", 13.56, -7.54, -7.54], ["Al", 10.54, 1.47, 1.53], ["Al", 13.55, -13.59, -1.51], ["Al", 13.57, -10.5, -4.54], ["Al", 13.56, -10.53, -1.51], ["Al", 13.55, -10.54, 1.49], ["Al", 13.56, -10.55, 4.51], ["Al", 13.58, -7.51, -4.54], ["Al", 13.57, -7.51, -1.51], ["Al", 13.58, -7.49, 1.48], ["Al", 13.53, -7.52, 4.5], ["Al", 13.52, -7.5, 7.55], ["Al", 13.54, -4.54, -7.53], ["Al", 13.56, -4.58, -4.52], ["Al", 13.56, -4.54, -1.52], ["Al", 13.56, -4.52, 1.51], ["Al", 13.52, -4.5, 4.5], ["Al", 16.52, -10.51, -4.51], ["Al", 13.59, -1.55, -4.51], ["Al", 13.58, -1.53, -1.52], ["Al", 13.56, -1.54, 1.52], ["Al", 13.51, -1.51, 4.49], ["Al", 13.54, 1.49, 1.54], ["Al", 16.54, -4.54, -7.54], ["Al", 16.53, -10.55, -1.49], ["Al", 16.55, -10.56, 1.5], ["Al", 1.49, -13.58, 1.5], ["Al", 16.52, -7.54, -4.5], ["Al", 16.53, -7.51, -1.49], ["Al", 1.47, -10.57, -1.54], ["Al", 1.47, -10.58, 4.5], ["Al", 16.53, -4.54, -4.49], ["Al", 16.55, -4.52, -1.51], ["Al", 1.46, -7.53, -1.55], ["Al", 1.47, -7.54, 1.5], ["Al", 16.53, -1.49, -4.49], ["Al", 1.49, -4.53, -4.52], ["Al", 1.46, -4.53, -1.56], ["Al", 1.47, -4.51, 1.48], ["Al", 1.49, -1.52, -1.54], ["Zr", 4.52, -7.58, 1.48], ["Zr", 4.52, -4.44, 1.48], ["Zr", 7.51, -13.58, -4.51], ["Zr", 7.56, -7.53, 4.53], ["Zr", 7.52, -4.61, -4.54], ["Zr", 7.49, -13.53, 1.49], ["Zr", 10.58, -10.52, -1.52], ["Zr", 10.58, -10.48, 4.53], ["Zr", 10.57, -1.56, -1.49], ["Zr", 16.52, -13.57, -1.48], ["Zr", 1.48, -10.58, 1.49], ["Zr", 4.49, -13.54, -7.52], ["Zr", 4.51, -7.54, -10.54], ["Ru", 14.99, -2.96, 5.98], ["Ru", 15.04, -9.04, 8.96], ["Ru", 3.0, -15.07, -6.01], ["Ru", 3.03, -15.04, -2.97], ["Ru", 2.95, -12.01, -5.97], ["Ru", 2.99, -12.05, -3.03], ["Ru", 3.03, -12.11, -0.06], ["Ru", 3.04, -12.11, 3.04], ["Ru", 2.94, -9.09, -9.01], ["Ru", 2.98, -9.04, -6.02], ["Ru", 2.98, -9.04, -3.02], ["Ru", 2.98, -9.05, -0.1], ["Ru", 3.04, -9.1, 3.06], ["Ru", 2.98, -6.05, -8.94], ["Ru", 2.99, -6.04, -6.01], ["Ru", 3.0, -6.04, -3.03], ["Ru", 2.93, -6.03, -0.07], ["Ru", 2.98, -5.97, 3.02], ["Ru", 3.0, -3.02, -6.02], ["Ru", 3.01, -3.02, -3.03], ["Ru", 2.99, -3.01, -0.11], ["Ru", 3.04, 0.04, -0.03], ["Ru", 5.99, -15.17, -6.01], ["Ru", 5.97, -15.13, -2.97], ["Ru", 6.01, -11.95, -6.02], ["Ru", 5.98, -12.01, -2.98], ["Ru", 5.97, -12.01, -0.07], ["Ru", 5.97, -12.02, 3.05], ["Ru", 6.01, -9.04, -8.94], ["Ru", 6.01, -9.04, -6.02], ["Ru", 6.02, -9.03, -3.02], ["Ru", 6.06, -9.09, -0.07], ["Ru", 6.04, -9.13, 3.01], ["Ru", 6.04, -9.13, 6.04], ["Ru", 6.05, -6.0, -8.98], ["Ru", 5.96, -6.09, -6.08], ["Ru", 5.97, -6.09, -2.98], ["Ru", 6.08, -6.03, -0.08], ["Ru", 6.05, -5.96, 3.04], ["Ru", 5.94, -3.03, -6.09], ["Ru", 5.96, -3.03, -2.96], ["Ru", 6.08, -2.97, -0.06], ["Ru", 6.08, -2.96, 3.07], ["Ru", 6.03, -0.01, 0.02], ["Ru", 9.08, -15.11, -2.96], ["Ru", 9.05, -11.96, -6.01], ["Ru", 9.05, -12.05, -3.02], ["Ru", 9.05, -12.06, -0.02], ["Ru", 9.04, -12.01, 2.99], ["Ru", 9.05, -9.04, -6.02], ["Ru", 9.01, -8.99, -3.07], ["Ru", 9.01, -8.99, 0.04], ["Ru", 9.04, -9.03, 2.9], ["Ru", 9.04, -9.04, 6.14], ["Ru", 9.04, -6.04, -9.02], ["Ru", 9.1, -6.09, -6.08], ["Ru", 9.1, -6.09, -2.97], ["Ru", 9.04, -6.03, 0.0], ["Ru", 9.09, -5.97, 2.97], ["Ru", 9.11, -3.02, -6.09], ["Ru", 9.06, -3.07, -3.01], ["Ru", 9.0, -3.06, 0.05], ["Ru", 9.05, -3.01, 3.01], ["Ru", 8.99, -0.01, 0.07], ["Ru", 12.06, -15.08, -3.01], ["Ru", 12.1, -12.01, -5.98], ["Ru", 12.11, -12.09, -3.06], ["Ru", 12.1, -12.11, 0.03], ["Ru", 12.12, -12.06, 2.95], ["Ru", 12.07, -9.03, -6.02], ["Ru", 12.11, -8.98, -3.06], ["Ru", 12.11, -8.99, 0.03], ["Ru", 12.1, -8.98, 2.96], ["Ru", 12.1, -8.99, 6.07], ["Ru", 12.07, -6.05, -9.04], ["Ru", 12.07, -6.04, -6.02], ["Ru", 12.05, -6.04, -3.01], ["Ru", 12.06, -6.02, -0.01], ["Ru", 12.05, -6.02, 3.01], ["Ru", 12.04, -6.01, 6.02], ["Ru", 12.06, -3.03, -6.02], ["Ru", 12.1, -3.08, -3.06], ["Ru", 12.11, -3.06, 0.04], ["Ru", 12.04, -3.02, 3.0], ["Ru", 12.12, -0.01, 0.06], ["Ru", 12.04, -0.01, 3.01], ["Ru", 15.01, -15.12, -3.05], ["Ru", 15.0, -12.0, -3.05], ["Ru", 15.0, -12.02, 0.04], ["Ru", 15.05, -12.06, 3.02], ["Ru", 15.05, -9.03, -6.04], ["Ru", 15.05, -9.03, -3.0], ["Ru", 15.05, -9.04, -0.01], ["Ru", 15.01, -9.09, 2.96], ["Ru", 14.99, -9.09, 6.06], ["Ru", 15.06, -6.03, -6.04], ["Ru", 15.05, -6.03, -3.01], ["Ru", 15.05, -6.02, -0.01], ["Ru", 15.01, -5.99, 2.97], ["Ru", 14.95, -6.02, 6.02], ["Ru", 15.01, -3.08, -5.98], ["Ru", 15.06, -3.03, -3.01], ["Ru", 15.05, -3.02, -0.02], ["Ru", 15.05, -3.02, 3.01], ["Ru", 15.04, 0.0, -0.01], ["Ru", 15.01, -0.04, 2.97]]}, "run_times": ["relaxations with the learned potential PET-MAD, and not DFT, 4 runs (212 atoms): 20 to 30 s each on 4 vCPUs (AMD EPYC).", "PBEsol relaxation, in VASP, 4 runs (212 atoms): 563 to 2,355 s each on 32 vCPUs (AMD EPYC).", "r²SCAN single point with optical matrix elements, in VASP, 6 runs (212 atoms): 1,900 to 4,259 s each on 32 vCPUs (AMD EPYC, Intel Xeon).", "PBEsol single point with optical matrix elements, in VASP, 6 runs (212 atoms): 965 to 4,732 s each on 32 vCPUs (AMD EPYC, Intel Xeon).", "LDA single point with optical matrix elements, in VASP, 6 runs (212 atoms): 1,439 to 2,996 s each on 32 vCPUs (AMD EPYC)."]}